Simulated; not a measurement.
{"formula": "Au4Zn2Sn3", "space_group": "C2/m", "property": "optical response and colour of a metal", "method": {"name": "r²SCAN", "program": "dft", "known_error": "In our tests on 21 metals, its reflectance near 633 nm missed the measured one by 4 percentage points in the median, but by 19 to 28 in copper, TiN and AuAl₂, and in an earlier test by 38 in VN."}, "notes": ["The spectrum is that of independent particles, without local fields or spin–orbit coupling. The free electrons' damping isn't calculated, but taken as 0.1 eV. The transitions between bands are smeared by 0.1 eV, and their lifetimes, which would smooth peaks and dips, are left out.", "A reflectance is a flat surface's at normal incidence, and the colour is that of its mirror reflection in daylight. They and ε are means over polarisations. The film is free-standing and has that mean ε, and the sunlight is AM1.5G. The sphere is far smaller than the wavelength, and a value for a range is a mean over photon energy.", "r²SCAN puts the filled d bands of Au too high, so any transitions from them begin too low, in a true metal by some tenths of an eV.", "The lowest plasmon is taken as the first energy at which ε₁ rises through zero with an ε₂ under 2, or under 5 if that zero is sharp. The strongest peak of energy loss can lie far higher. Over 8 eV ε₁ often grazes zero, so the plasmon can be many eV wide, and another zero could have counted. Its energy hasn't been tested against measurement."], "values": {"unscreened_plasma_energy_of_free_electrons_eV": 5.82, "least_unscreened_plasma_energy_over_polarisations_eV": 4.69, "polarisation_of_plasmon_and_onset": "in the direction in which the crystal conducts best", "lowest_plasmon_eV": 12.1, "interband_onset_eV": null, "reflectance_percent": {"450 nm": 74, "550 nm": 74, "633 nm": 76, "650 nm": 76}, "permittivity_at_633_nm": {"ε1": -22, "ε2": 25}, "interband_ε2": {"0.5 eV": 111, "0.75 eV": 82, "1 eV": 63, "1.25 eV": 48, "1.5 eV": 41, "2 eV": 23, "3 eV": 10, "5 eV": 4.1}, "plasmonic_quality_−ε1/ε2_at_633_nm": 0.88, "colour_CIELAB": {"L*": 89, "a*": 1, "b*": 0, "C*": 1}, "sunlight_absorbed_by_an_opaque_piece_percent": 24, "daylight_through_a_10_nm_film_percent": 17, "width_of_hyperbolic_range_eV": 0.0, "absorption_of_a_small_sphere_in_water_um2_per_um3": {"400 to 700 nm": 10, "700 to 1350 nm": 2.5}, "mean_interband_ε2_from_800_to_2500_nm": 66}, "structure": {"cell": {"a": 10.808, "b": 4.024, "c": 8.842, "beta": 101.68}, "sites": [["Au", "4i", 0.1175, 0, 0.6063], ["Au", "4i", 0.301, 0, 0.8964], ["Zn", "4i", 0.3616, 0, 0.1965], ["Sn", "2a", 0, 0, 0], ["Sn", "4i", 0.3841, 0, 0.618]], "relaxed_in": "r²SCAN", "starting_structure": "a calculated one from the Alexandria database"}, "ground_state": {"method": "r²SCAN", "program": "dft", "energy_above_hull_meV_per_atom": 104, "magnetic_order": "none"}, "notes_on_the_results": {"notes": ["The free electrons' plasma energy is 5.82 eV (6.5 along b, 6.1 at 3° from a and 4.7 nearly perpendicular to the ab plane). The plasmon is given for light polarised in the direction in which the crystal conducts best. With the transitions between bands, the lowest plasmon lies at 12.10 eV, where that polarisation's ε₁ rises through zero and ε₂, with the free electrons' part, is 1.2.", "For light polarised in the direction in which the crystal conducts best, the ε₂ of the transitions between bands is already over 1 at 0.3 eV, the lowest energy that is looked at, so no onset is given. A clear window, in which it stays under 1 just above the plasmon, is looked for only where the plasmon lies under 5 eV.", "At 633 nm, by axis, ε is −29 + 24i at 6° from a, −24 + 21i along b and −14 + 30i nearly perpendicular to the ab plane. Depending on the polarisation, the reflectance runs from 69 to 80%, a contrast of 11 points.", "The absorption of a small sphere of it in water has no strong, clear peak between 0.5 and 5 eV, but rises to 132 μm² per μm³ by 5 eV. The sphere's plasmon needs ε₁ near −3.5 and a small ε₂."]}, "run_times": {"this_property": ["r²SCAN single point with independent-particle optics (9 atoms, 384 k-points, 128 bands, k·p interpolation between the k-points): 70 s on 16 vCPUs (Intel Xeon)."]}}